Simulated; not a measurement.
{"formula": "Y6CoBr10", "space_group": "P-1", "property": "refractive index and optical absorption", "method": {"name": "r²SCAN+rVV10 by independent particles, moved to HSE06's gap, without excitons, local fields, phonons or spin–orbit coupling", "program": "dft", "known_error": "We have no test on magnets, and in our tests on 54 other crystals with direct gaps over 1.2 eV, it missed the refractive index measured below the gap by 3% on average."}, "notes": ["In a magnet one shift for all transitions is crude, and those within an ion's own shell, which colour many such crystals, are missing.", "HSE06 can hold up moments and open a false gap in a compound that is really a metal, as many with one d electron or a mixed valence are.", "The onsets share the error of HSE06's gap. In our tests on 44 magnetic insulators of 3d metals, HSE06 missed the measured gap, mostly an edge of absorption, by 0.7 eV on average, and was usually too wide.", "The remaining notes are on the crystal's structure and ground state.", "Without a U, the gap in r²SCAN+rVV10 of a compound with moments on an open d shell can be several times too narrow.", "r²SCAN+rVV10 can choose the wrong magnetic order, or give one to a crystal that really has none."], "caution": "The crystal's structure or ground state is in some doubt; see the notes after the results.", "values": {"refractive_index_at_long_wavelengths": 2.44, "electronic_permittivity": 5.95, "refractive_index_at_589_nm": 2.19, "refractive_index_at_589_nm_by_polarisation": {"at 41° from b": 1.99, "at 33° from c": 2.25, "at 53° from b": 2.32}, "birefringence_at_long_wavelengths": 0.111, "birefringence_at_589_nm": 0.324, "abbe_number": null, "onset_of_direct_absorption_at_1_per_μm_eV": 0.9, "onset_above_band_gap_eV": 0.07, "onset_of_direct_absorption_at_10_per_μm_eV": 1.64, "direct_absorption_at_589_nm_per_μm": 15, "efficiency_of_an_ideal_solar_cell_0.5_μm_thick_by_direct_absorption_percent": 21.9}, "structure": {"cell": {"a": 7.206, "b": 8.881, "c": 9.031, "alpha": 108.52, "beta": 97.37, "gamma": 105.78}, "sites": [["Y", "2i", 0.0282, 0.7109, 0.9122], ["Y", "2i", 0.1219, 0.0438, 0.7499], ["Y", "2i", 0.3666, 0.1388, 0.1801], ["Co", "1a", 0, 0, 0], ["Br", "2i", 0.0884, 0.3734, 0.8205], ["Br", "2i", 0.2037, 0.7312, 0.6424], ["Br", "2i", 0.2662, 0.0898, 0.4658], ["Br", "2i", 0.362, 0.4671, 0.278], ["Br", "2i", 0.4496, 0.8148, 0.0886]], "relaxed_in": "r²SCAN+rVV10", "starting_structure": "a calculated one from the Materials Project"}, "ground_state": {"method": "r²SCAN+rVV10", "program": "dft", "energy_above_hull_meV_per_atom": 0, "magnetic_order": "antiferromagnetic", "kind_of_order_is_decided_in_this_method": false}, "notes_on_the_results": {"notes": ["Every transition is moved up by 0.43 eV, which makes the least direct gap 0.86 eV, as in HSE06. The band gap in HSE06 is 0.83 eV, and without phonons nothing is absorbed between the two.", "The transition across r²SCAN+rVV10's least direct gap is forbidden or nearly so: its Kane energy 2|p|²/m is under 0.01 eV. No transition at that point up to 3.0 eV higher has a mean Kane energy of 1 eV.", "Some polarisation reaches 1 per μm at 0.88 eV, and each has done so by 1.12 eV. But they don't all reach it at once until 1.51 eV.", "Up to 8 eV, the mean ε₂, smoothed, has peaks of 3.6 at 1.9 eV, 2.5 at 3.0 eV, 2.5 at 3.3 eV and 4.8 at 4.5 eV.", "Light of 589 nm lies above the direct gap, so the index there is the real part of a complex one, which we haven't tested and which can change fast with the wavelength. The mean index doesn't rise from 656 nm to 486, where it is 2.48 and 2.30, so it has no Abbe number.", "Sunlight (AM1.5G) offers 52.7 mA/cm² above the band gap of 0.83 eV, of which a film 500 nm thick on a mirror, with no reflection at its front, absorbs 43.6. With only the radiative loss of a perfect absorber with that gap, a film's efficiency would be 21.9%.", "The remaining notes are on the crystal's structure and ground state.", "The magnetic order is undecided, since the lowest states are too close to rank with confidence. The spins lie 7.2 Å or more apart and hardly couple, so they would be paramagnetic at all but the lowest temperatures.", "The gap depends on the order: in r²SCAN+rVV10 and on the same k-points, another state, with a net moment of 1.0 μB per formula unit, has a gap that is 0.10 eV narrower."]}, "run_times": {"this_property": ["HSE06 single point with band energies (34 atoms, 6 k-points, bands at 7 k-points, spin-polarised): 2.3 min on 32 vCPUs (AMD EPYC).", "PBEsol+U single point, 4 runs (34 atoms, 4 k-points, spin-polarised): 25 to 29 s each on 4 vCPUs (AMD EPYC), summing to 1.8 min.", "PBEsol+U search for the lowest filling of the orbitals (34 atoms, 4 k-points, spin-polarised, light settings): 87 s on 4 vCPUs (AMD EPYC).", "HSE06 single point with band energies (34 atoms, 6 k-points, bands at 7 k-points, spin-polarised): 24 min on 32 vCPUs (AMD EPYC).", "r²SCAN+rVV10 single point with independent-particle optics, 2 runs (34 atoms, 48 k-points, spin-polarised): 3.3 min (1 k-point for the optics, 114 empty bands) and 2.2 h (249 empty bands) on 16 vCPUs (AMD EPYC).", "Together these used 50 vCPU-hours."]}}